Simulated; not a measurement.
{"formula": "Cs2NaInF6", "space_group": "Fm-3m", "property": "spin–orbit splittings at the band edges", "method": {"name": "r²SCAN with spin–orbit coupling", "program": "dft", "known_error": "In our tests on 11 semiconductors with no atom heavier than tellurium, r²SCAN's split-off energies were typically 5% under the measured ones (in Carrier and Wei, arXiv:cond-mat/0403409), while its gaps are usually too narrow, and its spin splittings have had only one test against measurement (Sakano et al., arXiv:1205.3005)."}, "notes": ["The bands, and so the gap, were made self-consistent with spin–orbit coupling, with no atom moved.", "The crystal has an inversion, which with time reversal keeps every level twofold, so no band's spins are split.", "The remaining notes are on the crystal's structure and ground state.", "The gap of a halide in r²SCAN is typically 25 to 35% too narrow, by our tests."], "values": {"r²SCAN_gap_without_the_coupling_eV": 6.51, "r²SCAN_gap_with_the_coupling_eV": 6.48, "valence_top_at": "L", "conduction_bottom_at": "Γ", "valence_spin_splitting_meV": 0, "valence_spin_splitting_coefficient_α_eV_Å": 0, "conduction_spin_splitting_meV": 0, "conduction_spin_splitting_coefficient_α_eV_Å": 0}, "structure": {"cell": {"a": 8.885}, "sites": [["Cs", "8c", 0.25, 0.25, 0.25], ["Na", "4a", 0, 0, 0], ["In", "4b", 0.5, 0.5, 0.5], ["F", "24e", 0.2644, 0, 0]], "relaxed_in": "r²SCAN", "starting_structure": "a measured one from the Crystallography Open Database"}, "ground_state": {"method": "r²SCAN", "program": "dft", "energy_above_hull_meV_per_atom": 0, "magnetic_order": "none"}, "notes_on_the_results": {"notes": ["Without the coupling, neither edge is a threefold level that lies clear of the other bands, so no split-off energy is given."]}, "run_times": {"this_property": ["r²SCAN+SOC single point with band energies (10 atoms, 4×4×4 k-mesh, with a search for the band edges over many further k-points): 8 s on 16 vCPUs (AMD EPYC)."]}}